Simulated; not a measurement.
{"material": "amorphous SiO₂/largely crystalline HfO₂ with an oxide layer of 50% Li and 50% Sr", "family": "dipole layers between amorphous silica and largely crystalline hafnia", "design": {"dopant": "Sr", "codopant": "Li", "share": 50}, "added_cations_1e14_per_cm2": {"Li": 3.63, "Sr": 3.63}, "method": "Learned potentials made this structure. NEP89 quenched the two films, and PET-MAD relaxed them, and then, with every mass set to 25 u, melted the middle of the stack at 5000 K, held it at 3200 K for 4.5 ps, cooled it to 1400 K in 9 ps and then to 100 K, and relaxed it. r²SCAN at 500 eV (PAW, Γ point, dipole correction) then relaxed it for up to 12 steps, towards 0.12 eV/Å. Atoms tagged 0 stayed where the potentials put them, and those tagged 2 moved as one body. The undoped stacks' and crystalline oxides' values were calculated beforehand in the DFT code, with the same PAW files. A threshold shift is the vacuum step of a blank, which is the same stack with a layer of HfO₂, less this stack's.", "check_against_measurements": "This method missed its check: for six elements, differences between mean shifts were 0.32 V off, where 0.25 was allowed and predicting no change gives 0.44. That supports a large change's direction, and not its size. The other quantities are unchecked. No measured shift was compared for Li. Measured with Sr alone, in other stacks: the most negative of five caps of unknown dose (Kirsch et al., Applied Physics Letters, 2008), whose shifts were 0.25 to 0.6 V in size (Sivasubramani et al., VLSI Symposium 2007).", "limits": "There is no silicon channel, gate metal or fixed charge, and the layer was put at the interface by hand. The potentials have no explicit long-range electrostatics. PET-MAD's energies favour large dipoles more than r²SCAN's do, so it probably exaggerates differences between layers. The slab's free faces can set its gap. The melt's height is fixed by an assumed volume for each oxide, which the added thickness mostly repeats.", "note": "This is one small glass. Its step scatters from glass to glass by 0.6 to 1.2 V, depending on the layer, so only the mean of many is a prediction. A state's shares are as the DFT code divides it among the atoms, and another division would give other shares.", "zero_of_the_shifts": "The blank only adds HfO₂ to HfO₂, which should shift nothing, yet its vacuum step lies 0.26 ± 0.05 V from that of the stack with no layer, for an unknown cause. So the zero of these shifts is unsure by about that much, and those from the blank were mostly more negative than the measured ones.", "threshold_shift_of_all_cells_V": {"mean": -0.884, "standard_error": 0.082, "cells": 128, "mean_from_the_stack_with_no_layer": -0.619}, "r2SCAN": {"vacuum_step_hafnia_less_silica_eV": -0.736, "slab_gap_eV": 3.948, "highest_filled_state_shares": {"O": 0.93, "Si": 0.0, "Hf": 0.06, "Li": 0.01, "Sr": 0.01}, "lowest_empty_state_shares": {"O": 0.39, "Si": 0.0, "Hf": 0.61, "Li": 0.0, "Sr": 0.0}, "threshold_shift_V": -0.318, "largest_force_left_eV_per_angstrom": 0.097, "dopants": {"Li": {"effective_coordination_number": 2.85, "oxygen_bond_angstrom": 1.931, "share_of_its_oxygens_on_Si": 0.64, "share_of_its_oxygens_on_Hf": 0.45}, "Sr": {"effective_coordination_number": 5.12, "oxygen_bond_angstrom": 2.565, "share_of_its_oxygens_on_Si": 0.61, "share_of_its_oxygens_on_Hf": 0.5}}, "Si_O_Si_bridges": 42, "oxygens_on_one_Si": 11, "O_O_bonds": 0}, "structure_from_the_learned_potentials": {"cell_angstrom": [10.5, 10.5, 28.0], "elements": "O Si O O O Si Si Si Si O O Si O O Si O O Si O O O Si O O O O O Si Si Si O O O O O Si O Si O Si O O O Si Si O O O Si Si O O Si O Si O O O O O O Si O O Si O O O O O O Si Hf O O Hf O Hf O Hf O O Hf O Hf O O O O O Hf Hf Hf O O Hf O O O Hf O Hf O Hf O O O O Hf Hf Hf Hf O Hf O O O Hf O O O O O Hf O Hf O O O O Hf O O O O Hf O O O O O Hf O O Li O Sr Li O O Li O Sr Sr Sr O O Li", "tags": "00010110100001111010110111100011010001011100000110011110100001100101011122221121112222111111222122112222111122111222211221212211111221112122221111111111111111", "positions_angstrom": [[9.705, 2.914, 5.201], [5.353, 4.503, 6.612], [2.316, 9.972, 5.726], [6.802, 3.84, 10.823], [0.91, 6.389, 7.542], [1.403, 6.65, 11.495], [5.075, 10.304, 11.877], [0.956, 6.766, 5.942], [4.29, 5.298, 14.553], [6.154, 0.969, 7.807], [7.594, 1.298, 5.639], [10.492, 2.656, 8.351], [0.578, 3.699, 7.256], [6.646, 9.11, 8.896], [3.828, 3.7, 9.182], [1.485, 7.108, 9.954], [1.628, 10.069, 10.363], [9.18, 1.547, 5.978], [5.054, 0.155, 10.286], [6.654, 5.392, 6.233], [1.652, 3.474, 11.78], [1.887, 9.673, 11.903], [1.204, 1.643, 8.729], [0.806, 10.369, 12.924], [7.635, 7.328, 13.379], [5.672, 1.061, 12.633], [0.148, 5.6, 11.574], [7.882, 5.614, 7.238], [3.874, 9.891, 6.262], [2.011, 6.292, 8.727], [2.999, 5.314, 15.573], [6.267, 6.373, 9.768], [5.508, 2.968, 6.095], [2.726, 5.849, 11.921], [10.183, 0.298, 5.628], [0.75, 9.684, 6.191], [4.953, 0.424, 5.56], [7.191, 7.701, 9.309], [9.308, 1.839, 7.576], [3.075, 4.271, 11.993], [9.605, 0.27, 9.711], [4.077, 3.888, 10.772], [0.666, 5.363, 5.119], [6.073, 1.426, 6.242], [3.725, 6.947, 6.425], [9.153, 5.271, 6.393], [5.13, 4.514, 8.233], [2.506, 4.682, 8.966], [0.099, 3.922, 11.353], [10.303, 4.247, 5.935], [4.221, 5.457, 5.967], [10.195, 3.457, 9.784], [0.619, 0.133, 9.192], [8.716, 9.656, 12.675], [6.606, 4.805, 9.623], [3.804, 10.355, 7.826], [9.46, 3.346, 12.302], [2.442, 7.147, 5.489], [4.506, 8.368, 6.188], [0.769, 9.697, 7.824], [0.193, 8.203, 5.725], [7.656, 8.43, 12.219], [6.099, 9.033, 12.115], [7.91, 7.113, 7.888], [4.909, 0.551, 8.776], [1.582, 8.077, 12.235], [7.689, 4.542, 8.459], [4.13, 2.162, 8.841], [3.37, 6.848, 8.021], [3.481, 9.93, 12.283], [8.078, 7.884, 10.718], [10.009, 9.644, 13.766], [0.842, 6.501, 22.442], [0.833, 2.499, 20.874], [0.842, 5.024, 21.058], [4.34, 1.247, 22.454], [9.581, 8.955, 19.235], [2.574, 10.315, 17.266], [2.591, 5.351, 22.874], [0.805, 2.379, 18.689], [7.818, 3.438, 17.124], [10.411, 8.217, 14.321], [6.089, 3.91, 21.348], [6.092, 0.099, 22.881], [0.838, 1.244, 22.454], [7.838, 10.278, 21.06], [6.171, 0.984, 19.049], [2.61, 3.674, 19.244], [0.827, 1.141, 16.999], [4.296, 3.321, 17.176], [6.059, 4.541, 17.274], [4.428, 2.06, 18.796], [7.84, 6.5, 22.445], [4.336, 7.748, 20.867], [0.84, 10.279, 21.053], [9.357, 4.844, 17.29], [2.588, 2.541, 22.829], [7.835, 2.501, 20.869], [2.555, 1.19, 18.854], [9.621, 10.373, 17.097], [6.092, 7.79, 22.822], [7.839, 1.249, 22.453], [4.341, 10.275, 21.066], [2.59, 3.909, 21.353], [4.644, 5.831, 17.947], [9.169, 5.457, 15.488], [2.62, 0.015, 15.311], [9.752, 0.152, 15.025], [6.089, 9.162, 21.35], [9.589, 9.165, 21.339], [6.242, 9.996, 17.19], [2.758, 4.753, 17.501], [9.624, 1.116, 18.801], [4.34, 6.495, 22.449], [2.583, 7.793, 22.82], [9.582, 2.545, 22.831], [7.835, 7.75, 20.86], [0.806, 7.842, 18.768], [2.573, 8.952, 19.25], [9.591, 5.356, 22.872], [4.339, 5.024, 21.059], [7.782, 0.809, 17.078], [9.59, 7.796, 22.81], [4.123, 7.618, 18.662], [4.336, 2.497, 20.869], [2.588, 9.161, 21.345], [0.824, 3.982, 17.293], [4.485, 6.794, 14.067], [2.262, 6.499, 18.38], [3.831, 8.595, 17.02], [8.024, 7.628, 18.679], [9.591, 0.101, 22.87], [6.09, 5.349, 22.873], [0.831, 9.005, 17.143], [4.493, 0.667, 17.244], [7.837, 2.14, 18.744], [2.585, 0.099, 22.873], [8.121, 8.765, 17.068], [7.839, 5.028, 21.057], [0.842, 7.75, 20.856], [6.087, 2.542, 22.824], [9.588, 3.912, 21.354], [6.081, 3.579, 19.154], [6.065, 8.517, 18.886], [5.843, 8.127, 14.217], [7.441, 5.927, 17.822], [8.051, 1.589, 11.391], [8.101, 10.239, 8.601], [9.837, 6.514, 18.372], [5.906, 9.752, 15.345], [1.027, 0.954, 15.046], [5.689, 4.694, 15.22], [7.868, 4.937, 13.517], [4.612, 1.29, 14.799], [2.409, 7.964, 14.896], [9.531, 3.634, 19.2], [3.867, 4.102, 13.404], [8.986, 7.289, 14.996]]}, "structure_after_r2SCAN": {"cell_angstrom": [10.5, 10.5, 28.0], "elements": "O Si O O O Si Si Si Si O O Si O O Si O O Si O O O Si O O O O O Si Si Si O O O O O Si O Si O Si O O O Si Si O O O Si Si O O Si O Si O O O O O O Si O O Si O O O O O O Si Hf O O Hf O Hf O Hf O O Hf O Hf O O O O O Hf Hf Hf O O Hf O O O Hf O Hf O Hf O O O O Hf Hf Hf Hf O Hf O O O Hf O O O O O Hf O Hf O O O O Hf O O O O Hf O O O O O Hf O O Li O Sr Li O O Li O Sr Sr Sr O O Li", "tags": "00010110100001111010110111100011010001011100000110011110100001100101011122221121112222111111222122112222111122111222211221212211111221112122221111111111111111", "positions_angstrom": [[9.705, 2.914, 5.201], [5.353, 4.503, 6.612], [2.316, 9.972, 5.726], [6.73, 3.898, 10.809], [0.91, 6.389, 7.542], [1.356, 6.593, 11.474], [5.059, 10.272, 11.857], [0.956, 6.766, 5.942], [4.15, 5.13, 14.397], [6.154, 0.969, 7.807], [7.594, 1.298, 5.639], [10.492, 2.656, 8.351], [0.578, 3.699, 7.256], [6.608, 9.123, 8.862], [3.798, 3.673, 9.141], [1.419, 7.068, 9.94], [1.652, 10.036, 10.32], [9.18, 1.547, 5.978], [5.043, 0.198, 10.287], [6.654, 5.392, 6.233], [1.538, 3.372, 11.694], [1.873, 9.633, 11.862], [1.204, 1.643, 8.729], [0.689, 10.266, 12.802], [7.504, 7.207, 13.248], [5.714, 0.99, 12.63], [0.09, 5.558, 11.558], [7.882, 5.614, 7.238], [3.874, 9.891, 6.262], [2.011, 6.292, 8.727], [2.83, 5.192, 15.369], [6.181, 6.39, 9.677], [5.508, 2.968, 6.095], [2.651, 5.729, 11.853], [10.183, 0.298, 5.628], [0.75, 9.684, 6.191], [4.953, 0.424, 5.56], [7.138, 7.698, 9.254], [9.308, 1.839, 7.576], [2.961, 4.145, 11.911], [9.612, 0.258, 9.705], [4.014, 3.788, 10.734], [0.666, 5.363, 5.119], [6.073, 1.426, 6.242], [3.725, 6.947, 6.425], [9.153, 5.271, 6.393], [5.13, 4.514, 8.233], [2.503, 4.674, 8.925], [0.001, 3.89, 11.319], [10.303, 4.247, 5.935], [4.221, 5.457, 5.967], [10.143, 3.47, 9.741], [0.625, 0.13, 9.186], [8.606, 9.557, 12.547], [6.549, 4.824, 9.571], [3.804, 10.355, 7.826], [9.354, 3.286, 12.234], [2.442, 7.147, 5.489], [4.506, 8.368, 6.188], [0.769, 9.697, 7.824], [0.193, 8.203, 5.725], [7.56, 8.333, 12.122], [6.012, 8.943, 11.996], [7.91, 7.113, 7.888], [4.909, 0.551, 8.776], [1.668, 8.021, 12.18], [7.689, 4.542, 8.459], [4.121, 2.155, 8.765], [3.37, 6.848, 8.021], [3.45, 9.975, 12.263], [8.043, 7.825, 10.635], [9.908, 9.475, 13.608], [0.594, 6.243, 22.191], [0.586, 2.241, 20.623], [0.594, 4.766, 20.807], [4.092, 0.989, 22.203], [9.344, 8.722, 18.962], [2.335, 10.083, 17.082], [2.344, 5.092, 22.623], [0.568, 2.157, 18.456], [7.585, 3.191, 16.881], [10.308, 8.011, 14.05], [5.841, 3.652, 21.097], [5.844, -0.159, 22.629], [0.59, 0.986, 22.202], [7.59, 10.02, 20.808], [5.936, 0.738, 18.811], [2.374, 3.438, 18.992], [0.592, 0.9, 16.822], [4.057, 3.075, 16.909], [5.838, 4.307, 17.082], [4.192, 1.822, 18.557], [7.592, 6.242, 22.193], [4.088, 7.49, 20.615], [0.592, 10.021, 20.801], [9.123, 4.601, 17.034], [2.341, 2.283, 22.577], [7.587, 2.242, 20.617], [2.322, 0.956, 18.651], [9.389, 10.106, 16.943], [5.844, 7.532, 22.571], [7.591, 0.991, 22.201], [4.093, 10.017, 20.814], [2.342, 3.651, 21.101], [4.41, 5.574, 17.75], [8.958, 5.243, 15.25], [2.388, -0.178, 15.132], [9.587, -0.078, 14.881], [5.842, 8.904, 21.099], [9.341, 8.907, 21.087], [6.002, 9.75, 16.957], [2.526, 4.515, 17.26], [9.387, 0.873, 18.605], [4.093, 6.237, 22.198], [2.336, 7.535, 22.568], [9.334, 2.287, 22.579], [7.588, 7.492, 20.608], [0.57, 7.582, 18.518], [2.328, 8.708, 19.001], [9.343, 5.097, 22.621], [4.091, 4.766, 20.808], [7.563, 0.556, 16.858], [9.342, 7.538, 22.558], [3.888, 7.366, 18.433], [4.088, 2.238, 20.618], [2.34, 8.903, 21.093], [0.6, 3.748, 17.038], [4.396, 6.601, 13.863], [2.027, 6.266, 18.106], [3.641, 8.368, 16.806], [7.785, 7.381, 18.429], [9.343, -0.157, 22.619], [5.842, 5.091, 22.621], [0.613, 8.748, 16.903], [4.252, 0.426, 17.036], [7.604, 1.891, 18.501], [2.337, -0.16, 22.622], [7.87, 8.513, 16.82], [7.591, 4.77, 20.806], [0.594, 7.492, 20.604], [5.839, 2.283, 22.572], [9.34, 3.654, 21.102], [5.835, 3.323, 18.918], [5.828, 8.268, 18.648], [5.716, 7.948, 14.046], [7.215, 5.676, 17.598], [8.016, 1.468, 11.393], [8.126, 10.207, 8.59], [9.599, 6.28, 18.101], [5.654, 9.574, 15.111], [0.81, 0.805, 14.914], [5.529, 4.509, 15.049], [7.574, 4.783, 13.313], [4.355, 1.16, 14.664], [2.306, 7.767, 14.744], [9.294, 3.394, 18.948], [3.717, 3.892, 13.315], [8.876, 7.063, 14.729]]}, "run_times": ["melt and quench of 2 cells with the learned potential PET-MAD, 64 runs (158 atoms): 2,682 to 5,552 s each on 4 vCPUs (AMD EPYC, Intel Xeon).", "r²SCAN relaxation, 128 runs (158 atoms): 75 to 1,528 s each on 16 vCPUs (AMD EPYC, Intel Xeon).", "HSE06 single point, 4 runs (158 atoms): 374 to 922 s each on 16 vCPUs (AMD EPYC, Intel Xeon)."]}